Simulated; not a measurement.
{"formula": "Li7Fe5O12", "space_group": "C2", "property": "altermagnetism and spin splitting", "method": {"name": "r²SCAN+U (U = 2.5 eV on Fe)", "program": "dft", "known_error": "Its classing of a given order agreed with a second analysis for all 137 antiferromagnets in our tests, so it is as sure as the calculated order and structure."}, "notes": ["These values belong to the calculated collinear order, which may well not be the real one, and another order would have others.", "The remaining notes are on the crystal's structure and ground state.", "In our tests on oxides, the gap in r²SCAN with a U missed measured ones by 0.5 eV on average, and was about as often too wide as too narrow.", "r²SCAN+U can choose the wrong magnetic order, or give one to a crystal that really has none."], "caution": "The crystal's structure or ground state is in some doubt; see the notes after the results.", "structure": {"cell": {"a": 5.165, "b": 8.584, "c": 9.481, "beta": 98.09}, "sites": [["Li", "2a", 0, 0, 0], ["Li", "2a", 0, 0.3263, 0], ["Li", "2b", 0, 0.4939, 0.5], ["Li", "4c", 0.2405, 0.6594, 0.7512], ["Li", "4c", 0.2408, 0.8339, 0.2411], ["Fe", "2a", 0, 0.6708, 0], ["Fe", "2b", 0, 0.1661, 0.5], ["Fe", "2b", 0, 0.822, 0.5], ["Fe", "4c", 0.2449, 0.4923, 0.2441], ["O", "4c", 0.0961, 0.9946, 0.3685], ["O", "4c", 0.098, 0.5113, 0.8764], ["O", "4c", 0.121, 0.8262, 0.8806], ["O", "4c", 0.1414, 0.3273, 0.3776], ["O", "4c", 0.1443, 0.6601, 0.3817], ["O", "4c", 0.1716, 0.1619, 0.8881]], "relaxed_in": "r²SCAN+U (U = 2.5 eV on Fe)", "starting_structure": "a calculated one from the Materials Project"}, "values": {"is_altermagnet": false, "largest_spin_moment_within_a_sphere_μB": 3.96}, "ground_state": {"method": "r²SCAN+U", "program": "dft", "energy_above_hull_meV_per_atom": 16, "magnetic_order": "antiferromagnetic", "kind_of_order_is_decided_in_this_method": false}, "notes_on_the_results": {"notes": ["In the calculated order, spins are opposed in all of the Fe2–Fe3 pairs at 2.91 Å and in all of the Fe1–Fe4 pairs at 2.91 Å. An element's sites are numbered as they come in the structure. The real crystal's pattern can be another.", "It isn't an altermagnet, since a translation takes one spin's atoms to the other's, which makes the two spins' bands the same at every k-point. None of the orders that were searched is one.", "The remaining notes are on the crystal's structure and ground state.", "The magnetic order is undecided, since the lowest states are too close to rank with confidence."]}}